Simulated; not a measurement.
{"formula": "Zn2MnPd2O8", "space_group": "C2/m", "property": "magnetocrystalline anisotropy and orbital moments", "method": {"name": "r²SCAN with spin–orbit coupling, in the projected form, by second variation", "program": "dft", "known_error": "On insulators with first-row d³ or high-spin d⁵ ions in our tests, it missed the measured anisotropy by up to 0.35 meV per magnetic atom. On eight of those in the DFT code, second variation missed by up to 0.13 meV, which was half of that crystal's measured value, and gave the wrong sign for one with a tiny anisotropy. r²SCAN has no unique form for spins that can tilt. On 60 random magnets with small cells, in the DFT code but with older PAW data and coarser k-meshes, the spin–orbit part in its multicollinear form, which we trust less, differed from the projected form's by a median of 21%, and had the other sign for 6. In the projected form, second variation came within 10% of self-consistent runs for 56 of the 58 of those that had both."}, "notes": ["These values belong to the calculated collinear order, which may well not be the real one, and another order would have others.", "The anisotropy is for 0 K, and includes the dipolar energy. We haven't tested the orbital moments against measurements.", "The remaining notes are on the crystal's structure and ground state.", "r²SCAN can choose the wrong magnetic order, or give one to a crystal that really has none."], "caution": "Some of these results are doubtful; see the notes after them.", "values": {"anisotropy_constant_MJ_per_m3": 0.057, "anisotropy_energy_meV_per_magnetic_atom": 0.05, "easy_axis": "[1 0.32 −0.15]", "hard_axis": "[0.13 −0.02 1]", "direction_is_clear_of_the_known_error": false, "orbital_moments_μB": {"spins along [1 0.32 −0.15]": {"Mn": -0.014}, "spins along [−0.11 1 0.04]": {"Mn": -0.012}}}, "structure": {"cell": {"a": 9.649, "b": 5.927, "c": 5.028, "beta": 100.17}, "sites": [["Zn", "4i", 0.2981, 0, 0.9238], ["Mn", "2a", 0, 0, 0], ["Pd", "4h", 0, 0.2504, 0.5], ["O", "4i", 0.105, 0, 0.3533], ["O", "4i", 0.3886, 0, 0.6099], ["O", "8j", 0.1176, 0.2223, 0.8734]], "relaxed_in": "r²SCAN", "starting_structure": "a calculated one, made by putting other elements into a structure from the Materials Project or the Crystallography Open Database and relaxing it with the learned potential PET-OMat"}, "ground_state": {"method": "r²SCAN", "program": "dft", "energy_above_hull_meV_per_atom": 39, "magnetic_order": "antiferromagnetic"}, "notes_on_the_results": {"notes": ["In the calculated order, spins are parallel out to 5.03 Å, and opposed in half of the Mn–Mn pairs at 5.66 Å and in all at 5.93 Å. The real crystal's pattern can be another.", "Spin–orbit coupling is added to the collinear state by second variation. In r²SCAN the spin moments within atomic spheres are Mn ±2.52 μB. Without spin–orbit coupling, and on a rough k-mesh, the gap is about 1.4 eV.", "The easiest direction comes out as [1 0.32 −0.15]. Spins along [−0.11 1 0.04] cost 0.050 meV per magnetic atom more, and along [0.13 −0.02 1], the hardest, 0.181. The barrier between the first two is K = 0.057 MJ/m³. In our tests on insulators semilocal functionals have missed by as much as this K, so which direction is easiest is in some doubt. The order has less symmetry than the crystal, and this is for the domain whose spins are reversed by the shortest step along [1 −1 0] and kept by that along [110].", "In meV per magnetic atom, the energy along [−0.11 1 0.04] less that along [1 0.32 −0.15] is made of +0.0354 from spin–orbit coupling in second variation and +0.0148 from the dipolar fields between the atoms (without a sample's shape). Half the change in each element's spin–orbit energy is Zn +0.0036, Mn +0.0173, Pd +0.0129, O +0.0001. That splits what two elements cause together equally between them, and would add up to the first part if second order were exact.", "Orbital moments are means over a site's atoms, projected on orthogonalised (Löwdin) atomic orbitals, in second variation, and positive where parallel to the atom's spin.", "The dipolar part is summed over the spin density of the run without spin–orbit coupling. It leaves out each atom's field on itself, taking an atom to be all the points that lie nearest to it. With touching spheres as the atoms, it would be +0.0138 meV per magnetic atom, in place of +0.0148.", "In its projected form, r²SCAN sees the spin density only along the direction that is being tested, so a tilt of the spins away from that direction has no exchange field.", "The finest k-mesh has 256 points, with a smearing of 0.05 eV. The directions are compared by their free energies at that smearing. The PAW data and the cutoff, of 594 eV, are the defaults of the DFT code.", "The remaining notes are on the crystal's structure and ground state.", "Without a U, the gap in r²SCAN of a compound with moments on an open d shell can be several times too narrow."]}, "run_times": {"this_property": ["r²SCAN single point (26 atoms, 32 k-points, spin-polarised): 30 s on 4 vCPUs (Intel Xeon).", "NumPy and SciPy, dipolar sum over the spin density: 18 s on 4 vCPUs (Intel Xeon).", "r²SCAN single point with force-theorem magnetic anisotropy, continued from the converged state, 2 runs (26 atoms, 32 k-points, spin-polarised): 2.2 min and 7.6 min (256-point k-mesh for the non-self-consistent bands) on 4 vCPUs (Intel Xeon).", "Together these used 42 vCPU-minutes."]}}